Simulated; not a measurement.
{"material": "rutile TiO₂, as a (001) film at −1% biaxial strain", "wanted": "its permittivity, soft modes and gap, as a capacitor's dielectric", "series": ["rutile TiO₂, as a (hkl) film at −1% biaxial strain: the film's plane changes", "rutile TiO₂, as a (001) film under biaxial strain: the strain changes"], "method": "Plane-wave PAW DFT in VASP 6.6.1 (a patched build, r10), at 0 K and without spin, in a neutral periodic cell, Ti₈O₁₆. It has a cutoff of 600 eV, mostly the GW potentials, a correction for Pulay stress, and 16 k-points, moved a quarter of a step off Γ. The learned potential PET-MAD searched for distortions from 33 shaken starts, and PBEsol relaxed its lowest minimum. Each functional relaxed the atoms and the lattice itself, and went on downhill wherever a vibration at Γ was unstable, alone or with a strain, whose stiffness was taken from the learned potential. So only distortions with this cell's period were tried. The film is a bulk cell with no surfaces, which can stretch and shear out of its plane. Its strain is counted from the stress-free cell's lattice in the same functional, made tetragonal at its own volume, and is positive in tension. Force constants are by central differences: along all 69 directions in PBEsol, and along the soft and polar ones (15 in r²SCAN+rVV10 and 15 in the LDA) in the others, with PBEsol's between the rest. Optical permittivities and Born charges are by perturbation theory, which VASP doesn't have for meta-GGAs. So each permittivity that is labelled r²SCAN+rVV10 has that functional's structure and forces, but PBEsol's optical part and Born charges on that structure. For fields of 1 MV/cm, the atoms are relaxed at fixed strain under the field's forces on their zero-field Born charges, with the symmetry that the field leaves. Gaps are on a finer mesh through Γ. A hybrid's is for the r²SCAN+rVV10 structure, as PBEsol's gap there plus the hybrid's change from it on a coarse mesh. The dielectric-dependent hybrid is PBE0 with its share of exact exchange set to 1 over PBEsol's mean optical permittivity there. G₀W₀'s gap is likewise PBEsol's plus its change, from PBEsol's orbitals in the primitive cell, with full-frequency screening and the basis extrapolated from cutoffs of 250 and 400 eV.", "definitions": "Permittivities are relative and at fixed strain, for one domain with classical ions at 0 K, and have no part from moving walls, hopping defects or carriers. a, b and c are the conventional axes of the ideal rutile structure, as this cell deforms them. Where it shears them, values along a, b and c are along the three perpendicular directions that lie nearest to them. A mean is a third of the trace. A numerical range is for every force constant being 0.1 eV/Å² stiffer or softer, and a permittivity is given as over a value where a direction that carries a dipole is too flat to resolve. The permittivity between two fields is the change in electric displacement over the change in field, each applied to the relaxed cell. An axis's soft mode is the lowest transverse vibration that gives at least a tenth of the ions' permittivity along it, or else the one that gives most. Where several give about a tenth, a slight change in the forces can change which that is. Even with no strain, a film's plane can split equal vibrations, and so their share. A negative frequency is an imaginary one. A polar distortion is one that allows a polarisation which the ions on their ideal sites wouldn't, and may be only a dopant's off-centring. Shifts are from the nearest ideal sites, less the anions' mean shift. Their polarisation has no part from the electrons, and includes that of the atoms that move around a dopant or vacancy, which isn't ferroelectricity. Space groups hold within 0.012 Å, and coordinations are Hoppe's effective ones. A cell's framework is the bonds of the cations on Ti's sites, up to 1.3 times each one's mean length. The cell counts as its phase while it keeps most of the ideal framework's bonds, gains few others, and keeps roughly its shape, so it may be tilted, distorted, or rebuilt around a dopant.", "known_errors": ["Against measurements, where the first method is judged by marks that were set beforehand. In these checks alone, a cell with any polar distortion counts as having a 1/ε of 0, since none of the measured crystals is ferroelectric.", "1/ε of rutile, anatase, SnO₂ and GeO₂ at room temperature, in r²SCAN+rVV10, PBEsol and the LDA: 7 values are off by a mean 27%, 31% and 21%, or with signs −23%, −31% and −19% (mark 20%). That misses.", "1/ε of rutile, titanates and BaZrO₃ under 50 K, in r²SCAN+rVV10, PBEsol and the LDA: 6 values are off by a mean 32%, 49% and 31%, or with signs −27%, −49% and −2.7% (mark 20%). That misses.", "1/ε between undoped oxides or their axes, in r²SCAN+rVV10, PBEsol and the LDA: 20 changes are off by 23%, 24% and 26% of their mean size (mark 50%); the sign is right in 20, 20 and 20 of 20 (mark 80%). That passes. Scored again afterwards, with each polar cell's own permittivity: 20 changes are off by 24%, 26% and 26% of their mean size; the sign is right in 20, 19 and 20 of 20.", "Anatase's soft mode under strain, with no measurement on strained rutile, in r²SCAN+rVV10, PBEsol and the LDA: 3 changes are off by 113%, 121% and 62% of their mean size (mark 50%); the sign is right in 3, 3 and 3 of 3 (mark 100%). That misses.", "SrTiO₃'s permittivity between ±1 MV/cm at room temperature, from a fit that is probably extrapolated, and which of two directions in rutile a field lowers more, in r²SCAN+rVV10, PBEsol and the LDA: 1 value is off by 39%, 54% and 17%, or with signs 39%, 54% and 17% (mark 30%); the sign is right in 1, 1 and 1 of 1 (mark 100%). That misses.", "Undoped oxides' soft modes at room temperature, in r²SCAN+rVV10, PBEsol and the LDA: 11 values are off by a mean 17%, 27% and 15%, or with signs −14%, −27% and −9% (mark 15%). That misses.", "Lattice constants from rutile to RuO₂, IrO₂ and SnO₂, in r²SCAN+rVV10, PBEsol and the LDA: 6 changes are off by 10%, 17% and 16% of their mean size (mark 20%); the sign is right in 6, 6 and 6 of 6 (mark 100%). That passes.", "Undoped oxides' lattice constants at room temperature, in r²SCAN+rVV10, PBEsol and the LDA: 12 values are off by a mean 0.2%, 0.3% and 1.2%, or with signs −0.2%, −0.3% and −1.2% (mark 0.5%). That passes.", "Undoped oxides' optical permittivity, which for the first method is PBEsol's on its structure, in r²SCAN+rVV10, PBEsol and the LDA: 7 values are off by a mean 15%, 16% and 15%, or with signs 15%, 16% and 15% (mark 10%). That misses.", "Undoped oxides' gaps, mostly optical ones, in HSE06, the dielectric-dependent hybrid, r²SCAN+rVV10, PBEsol and the LDA: 18 values are off by a mean 8%, 6%, 29%, 42% and 40%, or with signs −2.6%, 3.0%, −29%, −42% and −40% (mark 10%); 11 changes are off by 38%, 20%, 38%, 48% and 43% of their mean size (mark 50%); the sign is right in 10, 11, 10, 9 and 10 of 11 (mark 80%). That passes.", "Undoped rutile TiO₂ is much too soft here. Its permittivity in r²SCAN+rVV10 is about 270 along a and 440 along c, against a measured 90 and 167 at room temperature, and 115 and 251 at 4 K (Samara and Peercy). So it probably turns polar too readily with strain or dopants. In PBEsol even the stress-free crystal distorts, by its vibration at (½, ½, ¼), which the real one doesn't.", "A ferroelectric cell's permittivity is that of one frozen domain. So a dopant or strain that makes it more polar can lower it here, and yet raise it at room temperature, by bringing the Curie point nearer. No such permittivity has a check against measurements.", "A finer k-mesh moved a soft mode's force constant by up to 0.1 eV/Å² in rutile, anatase and SrTiO₃, which is about 3% of a permittivity of 100, and 30% of one of 1,000. Equivalent axes can differ by as much. Four cases were repeated whole on finer meshes, which moved their gaps by under 1%.", "In the first 63 repeats in Quantum ESPRESSO, with other potentials, PBEsol's 1/ε differed by a median 3%. Soft crystals differed more: KTaO₃'s permittivity was about 330 here and 2,500 there, and BaO's 109 and 75.", "The learned potential slightly favours polar forms. Of the first 135 cells that were searched again from another seed, two ended lower, by 1 and 4 meV per formula unit. "], "static_permittivity_normal_to_the_film": {"r²SCAN+rVV10": 321, "PBEsol": 670, "LDA": 257}, "static_permittivity_along_a_b_c": {"r²SCAN+rVV10": [196, 196, 321], "PBEsol": [278, 278, 670], "LDA": [161, 161, 257]}, "mean_static_permittivity": {"r²SCAN+rVV10": 238, "PBEsol": 410, "LDA": 193}, "optical_permittivity_along_a_b_c": {"PBEsol on the r²SCAN+rVV10 structure": [7.51, 7.51, 8.78], "PBEsol": [7.46, 7.46, 8.78], "LDA": [7.54, 7.54, 8.8]}, "normal to the film": {"static_permittivity's_numerical_range": {"r²SCAN+rVV10": [303, 341], "PBEsol": [600, 770], "LDA": [246, 269]}, "permittivity_between_fields_of_±1_MV_per_cm": {"r²SCAN+rVV10": 261, "PBEsol": 356, "LDA": 230}, "polarisation_gained_in_each_field_uC_per_cm2": {"r²SCAN+rVV10": [22.98, 22.98], "PBEsol": [31.39, 31.39], "LDA": [20.28, 20.28]}, "energy_stored_in_each_field_J_per_cm3": {"r²SCAN+rVV10": [10.34, 10.34], "PBEsol": [11.77, 11.77], "LDA": [9.55, 9.55]}}, "soft_mode_along_a_b_c_per_cm": {"r²SCAN+rVV10": [132, 132, 124], "PBEsol": [109, 109, 85], "LDA": [144, 144, 141]}, "its_share_of_the_ions'_permittivity": {"r²SCAN+rVV10": [0.97, 0.97, 1.0], "PBEsol": [0.98, 0.98, 1.0], "LDA": [0.96, 0.96, 1.0]}, "the_cell's_lowest_and_highest_optical_vibration_per_cm": {"PBEsol": [33, 812]}, "gap_eV": {"r²SCAN+rVV10": 2.21, "PBEsol": 1.85, "LDA": 1.84, "HSE06": 3.42, "dielectric-dependent hybrid": 3.0, "G₀W₀": 3.58}, "dielectric-dependent_hybrid's_share_of_exact_exchange": 0.126, "space_group": {"r²SCAN+rVV10": "P4_2/mnm", "PBEsol": "P4_2/mnm", "LDA": "P4_2/mnm"}, "a_b_c_A": {"r²SCAN+rVV10": [4.538, 4.538, 2.971], "PBEsol": [4.547, 4.547, 2.958], "LDA": [4.506, 4.506, 2.939]}, "angles_deg": {"r²SCAN+rVV10": [90.0, 90.0, 90.0], "PBEsol": [90.0, 90.0, 90.0], "LDA": [90.0, 90.0, 90.0]}, "volume_per_formula_unit_A3": {"r²SCAN+rVV10": 30.59, "PBEsol": 30.58, "LDA": 29.84}, "mean_polar_shift_of_Ti_along_a_b_c_A": {"r²SCAN+rVV10": [0.0, 0.0, 0.0], "PBEsol": [0.0, 0.0, 0.0], "LDA": [0.0, 0.0, 0.0]}, "as_a_film": {"normal_along_a_b_c": [0.0, 0.0, 1.0], "mean_stress_in_the_plane_GPa": {"r²SCAN+rVV10": -4.1, "PBEsol": -3.7, "LDA": -4.1}, "energy_over_the_stress-free_cell_meV_per_formula_unit": {"r²SCAN+rVV10": 7.6, "PBEsol": 6.9, "LDA": 7.4}}, "what_explains_them_in_r²SCAN+rVV10": {"by_element": {"Ti": {"mean_bond_A": 1.948, "shortest_bond_A": 1.946, "coordination": 6.0, "largest_shift_A": 0.0, "mean_PBEsol_born_charge_along_a_b_c_e": [6.4, 6.4, 7.59]}, "O": {"largest_shift_A": 0.01, "mean_PBEsol_born_charge_along_a_b_c_e": [-3.2, -3.2, -3.79]}}, "framework's_bonds": {"ideal": 48, "lost": 0, "new": 0}, "valence_edge": {"over_the_mean_potential_at_the_oxygen_cores_eV": 122.82, "elements'_shares": {"O": 0.98}}, "conduction_edge": {"over_the_mean_potential_at_the_oxygen_cores_eV": 125.03, "elements'_shares": {"Ti": 0.97}}}, "changes": {"from": "rutile TiO₂, as a (001) film at 0% biaxial strain", "1000 over the static permittivity normal to the film": {"r²SCAN+rVV10": 0.8, "PBEsol": 0.4, "LDA": 0.9, "methods_agree_on_the_sign": "yes"}, "1000 over the mean static permittivity": {"r²SCAN+rVV10": 1.1, "PBEsol": 0.4, "LDA": 1.1, "methods_agree_on_the_sign": "yes"}, "the permittivity between fields of ±1 MV/cm normal to the film": {"r²SCAN+rVV10": -43.0, "PBEsol": -59.0, "LDA": -42.0, "methods_agree_on_the_sign": "yes"}, "the gap, in eV": {"r²SCAN+rVV10": 0.0, "PBEsol": -0.02, "LDA": 0.0, "HSE06": 0.02, "dielectric-dependent hybrid": 0.0, "methods_agree_on_the_sign": "too close to tell"}}, "r²SCAN+rVV10_structure": {"cell_A": [[4.538, 4.538, 0.0], [4.538, -4.538, 0.0], [-4.538, 0.0, -5.941]], "fractional_positions": {"Ti": "0.3750 0.8750 0.7500; 0.1250 0.6250 0.2500; 0.8750 0.3750 0.7500; 0.2500 0.2500 0.5000; 0.6250 0.1250 0.2500; 0.0000 0.0000 0.0000; 0.7500 0.7500 0.5000; 0.5000 0.5000 0.0000", "O": "0.3750 0.1791 0.7500; 0.3750 0.5709 0.7500; 0.0541 0.7500 0.5000; 0.4459 0.7500 0.5000; 0.1250 0.3209 0.2500; 0.1250 0.9291 0.2500; 0.1959 0.5000 0.0000; 0.8750 0.0709 0.7500; 0.8750 0.6791 0.7500; 0.5541 0.2500 0.5000; 0.9459 0.2500 0.5000; 0.6250 0.4291 0.2500; 0.3041 0.0000 0.0000; 0.6959 0.0000 0.0000; 0.6250 0.8209 0.2500; 0.8041 0.5000 0.0000"}}, "notes_on_the_results": {"doubts": ["The functionals differ more than twofold on the static permittivity normal to the film."]}, "run_times": ["a search with the learned potential PET-MAD, 2 runs (24 atoms): 63 to 64 s each on 16 vCPUs (AMD EPYC).", "PBEsol relaxation in VASP, 6 runs (24 atoms): 192 to 577 s each on 16 vCPUs (AMD EPYC, Intel Xeon).", "PBEsol forces on displaced atoms in VASP, 9 runs (24 atoms): 512 to 931 s each on 16 vCPUs (AMD EPYC, Intel Xeon).", "r²SCAN+rVV10 relaxation in VASP, 2 runs (24 atoms): 736 to 1,492 s each on 16 vCPUs (AMD EPYC, Intel Xeon).", "PBEsol permittivity and Born charges by perturbation theory in VASP, 3 runs (24 atoms): 837 to 1,226 s each on 16 vCPUs (AMD EPYC).", "r²SCAN+rVV10 forces on displaced atoms in VASP, 4 runs (24 atoms): 730 to 959 s each on 16 vCPUs (AMD EPYC, Intel Xeon).", "r²SCAN+rVV10 relaxation under constant forces in VASP (24 atoms): 1,213 s on 16 vCPUs (Intel Xeon).", "r²SCAN+rVV10 levels on a fine mesh in VASP (24 atoms): 466 s on 16 vCPUs (AMD EPYC).", "PBEsol relaxation under constant forces in VASP (24 atoms): 289 s on 16 vCPUs (Intel Xeon).", "PBEsol levels on a fine mesh in VASP, 3 runs (24 atoms): 180 to 295 s each on 16 vCPUs (AMD EPYC, Intel Xeon).", "LDA relaxation in VASP, 2 runs (24 atoms): 223 to 877 s each on 16 vCPUs (AMD EPYC, Intel Xeon).", "LDA forces on displaced atoms in VASP, 2 runs (24 atoms): 286 to 468 s each on 16 vCPUs (AMD EPYC, Intel Xeon).", "LDA permittivity and Born charges by perturbation theory in VASP (24 atoms): 617 s on 16 vCPUs (Intel Xeon).", "LDA relaxation under constant forces in VASP (24 atoms): 222 s on 16 vCPUs (AMD EPYC).", "LDA levels on a fine mesh in VASP (24 atoms): 127 s on 16 vCPUs (Intel Xeon).", "HSE06 single point in VASP, 2 runs (24 atoms): 477 to 667 s each on 32 vCPUs (AMD EPYC, Intel Xeon).", "dielectric-dependent hybrid single point in VASP (24 atoms): 557 s on 32 vCPUs (AMD EPYC).", "PBEsol levels corrected by G₀W₀ in VASP (6 atoms): 1,486 s on 32 vCPUs (AMD EPYC)."]}